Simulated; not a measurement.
{"formula": "CaIrZnAl", "space_group": "C2/m", "property": "Bader charges", "method": {"name": "r²SCAN, with Bader's analysis of the density", "program": "our DFT code", "known_error": "In our tests on over 100 crystals, our DFT code's and VASP's mean charges of an element differed by 0.01 e in the median, and by about 0.3 e at most, in perchlorates, where our DFT code's match a calculation with all the electrons."}, "notes": ["A Bader charge is not an oxidation state: in a salt it's usually smaller, and in an alloy it also counts how the atoms share the space.", "Our own script averages the atoms' charges, and gives any maximum of the density on a bond between two like atoms of a non-metal or metalloid to those atoms.", "Electrons between the atoms, as in an electride, count as an atom's unless the density has a maximum there.", "The values leave out spin–orbit coupling."], "values": {"mean_charges_e": {"Ca": 1.39, "Ir": -2.8, "Zn": -0.04, "Al": 1.45}, "mean_basin_volumes_Å3": {"Ca": 14.3, "Ir": 33.1, "Zn": 18.9, "Al": 12.2}}, "structure": {"cell": {"a": 10.578, "b": 4.073, "c": 7.284, "beta": 90.26}, "sites": [["Ca", "4i", 0.0562, 0, 0.247], ["Ir", "4i", 0.2221, 0, 0.7422], ["Zn", "4i", 0.3346, 0, 0.0559], ["Al", "4i", 0.3318, 0, 0.4382]], "relaxed_in": "r²SCAN", "starting_structure": "a calculated one from the Open Quantum Materials Database"}, "ground_state": {"method": "r²SCAN", "program": "our DFT code", "energy_above_hull_meV_per_atom": 72, "magnetic_order": "none"}, "run_times": {"this_property": ["Our DFT code, r²SCAN single point with Bader charges (8 atoms, 540 k-points): 14 s on 16 vCPUs (AMD EPYC)."]}}